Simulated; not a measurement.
{"formula": "Ra3EuTa2O9", "space_group": "P-3m1", "property": "magnetic ordering temperature, exchange couplings and magnons", "method": {"name": "r²SCAN+U (U = 5.4 eV on Eu) linear response, with a classical Monte Carlo", "program": "The DFT code and UppASD 6.0.2"}, "notes": ["These values belong to the calculated collinear order, which may well not be the real one, and another order would have others.", "The spins are turned slightly, with all the electrons free to relax, and the energy is mapped on E = −Σ J e·e over pairs of unit vectors, so a positive J favours parallel spins.", "The Curie–Weiss temperature is much rougher than an ordering temperature, and can have the wrong sign where couplings compete.", "A coupling's neighbours are the number of such pairs that an atom of its first site has, on average.", "The values leave out spin–orbit coupling.", "The remaining notes are on the crystal's structure and ground state.", "Nearly all the compounds of Ra from which the hull is built are copies of like elements' compounds, so a missing competing phase is likelier than usual.", "r²SCAN can make the volume of a compound of divalent Eu 5% too small.", "r²SCAN can choose the wrong magnetic order in a metal."], "caution": "Some of these results are doubtful; see the notes after them.", "values": {"curie_temperature_K": 0.29, "mean_field_temperature_K": 0.36, "curie_weiss_temperature_K": 0.36, "model_keeps_the_order": true, "magnon_bandwidth_meV": 0.044, "mean_spins_with_what_they_induce_μB": {"Eu": 7.0}, "chief_couplings": [{"pair": "Eu–Eu", "distance_Å": 6.03, "neighbours": 6, "J_meV": 0.01}]}, "structure": {"cell": {"a": 6.034, "c": 7.488}, "sites": [["Ra", "1a", 0, 0, 0], ["Ra", "2d", "1/3", "2/3", 0.3278], ["Eu", "1b", 0, 0, 0.5], ["Ta", "2d", "1/3", "2/3", 0.8368], ["O", "3e", 0.5, 0, 0], ["O", "6i", 0.1803, 0.8197, 0.6934]], "relaxed_in": "r²SCAN", "starting_structure": "a guess, made by putting other elements into another crystal's structure, with its cell estimated from like compounds, by learned potentials and a fit to DFT's volumes"}, "ground_state": {"method": "r²SCAN", "program": "dft", "energy_above_hull_meV_per_atom": 0, "magnetic_order": "ferromagnetic", "kind_of_order_is_decided_in_this_method": false}, "notes_on_the_results": {"notes": ["Europium's couplings are weak, so they can be sensitive to the PAW data, to the U, and to the orbitals on which that acts, which here are orthogonalised pseudo-atomic ones.", "In this calculation it is an insulator.", "All of one atom's couplings add up to: Eu +0.09 meV. The model fades them out between 7 and 14 Å, and each sum is of the faded ones, though the chief couplings are given whole. Couplings that aren't listed change these sums markedly.", "In the model this order is stable against every small turn, so no spiral, canting or other order lies lower.", "The order's stiffness depends on distant couplings, which fade out of the model between 7 and 14 Å, so the Monte Carlo's figure is rough.", "The magnons are from linear spin-wave theory without anisotropy, and the stiffness D of ħω = Dq² is 0.26 meV Å², the geometric mean of three principal values that run from 0.21 to 0.28. That is an exchange stiffness A of 0.00 pJ/m. But the long waves depend too much on distant couplings for that to be given as a value.", "The response is on a k-mesh of 100 points, with a smearing of 0.05 eV.", "The remaining notes are on the crystal's structure and ground state.", "The magnetic order is undecided, since the lowest states are too close to rank with confidence.", "r²SCAN puts europium's filled 4f states too high, which often closes a gap, and then makes its magnetic order unreliable. In that functional the crystal's electrons nearly fill whole bands, so the real one may well be a semiconductor."]}, "run_times": {"this_property": ["r²SCAN+U single point (15 atoms, 100 k-points, spin-polarised, light settings): 57 s on 4 vCPUs (Intel Xeon).", "r²SCAN+U single point with exchange couplings (15 atoms, 100 k-points, spin-polarised): 5.8 min on 4 vCPUs (Intel Xeon).", "UppASD, classical Heisenberg Monte Carlo temperature scan with the model's ground state and spin waves (1 spin and 22 couplings per cell, supercells of some thousands of spins): 72 s on 2 vCPUs (Intel Xeon).", "Together these used 30 vCPU-minutes."]}}